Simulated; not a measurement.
{"formula": "BaZrO3", "space_group": "Pm-3m", "property": "point defect", "of": {"defect": "Zr on Ba's site"}, "method": {"name": "HSE06 supercell at one k-point, with the atoms held where r²SCAN left them after a search in PBEsol, and corrected for its size", "program": "VASP 6.6.1, with our DFT code for the band gap and the permittivities, and pydefect 0.10.1 for the correction", "known_error": "This sort of defect wasn't checked systematically, but donors' levels deeper than 0.1 eV were 0.3 eV from measured ones on average, and anion vacancies' 0.5 eV."}, "notes": ["VASP then ran HSE06 on six of the defect's structures and on the perfect cell, with the atoms held. Those are the states that were stable in r²SCAN or might become so, and the hybrid hasn't tested any other charge. The valence-band top is the perfect cell's highest level, moved by r²SCAN's step from its k-point to the true top, and the gap of 4.7 eV is HSE06's by our DFT code.", "Where Zr has a partly filled d or f shell, its levels are less sure, since its structures and spins are r²SCAN's, and a hybrid too can misplace such a shell.", "Each charge's spin was chosen in PBEsol, at a k-point that splits degenerate levels, so a higher one may be the true one. Places off the site weren't searched at a charge of +2, and so small an ion may lie lower at one. Only the nearest neighbours are listed, so longer bonds may be left out.", "The remaining notes are on the crystal's structure and ground state.", "The gap in r²SCAN is typically 20 to 30% too narrow, by our tests."], "caution": "Some of these results are doubtful; see the notes after them.", "values": {"host_band_gap_eV": 4.69, "stable_charges": [2, 1, 0], "further_charges_may_be_stable": true, "transition_levels": [{"charges": "+2/+1", "above_valence_band_eV": 3.92, "below_conduction_band_eV": 0.76}, {"charges": "+1/0", "above_valence_band_eV": null, "below_conduction_band_eV": null}]}, "structure": {"cell": {"a": 4.205}, "sites": [["Ba", "1a", 0, 0, 0], ["Zr", "1b", 0.5, 0.5, 0.5], ["O", "3c", 0, 0.5, 0.5]], "relaxed_in": "r²SCAN", "starting_structure": "a measured one from the Crystallography Open Database"}, "ground_state": {"method": "r²SCAN", "program": "our DFT code", "energy_above_hull_meV_per_atom": 0, "magnetic_order": "none"}, "notes_on_the_results": {"notes": ["Charges from +2 to −2 were calculated, in a supercell of 60 atoms whose images lie 10.3 Å apart. There, at one mean-value k-point, away from Γ, VASP relaxed 16 defect structures with PBEsol, and then, with r²SCAN, the best at each charge that the defect held. A relaxation stops, often at its first step in the second functional, once it is predicted to gain under 4 meV more in the first or 8 meV in the second, and that gain is counted. One that runs out of steps may have up to 50 meV left. The size correction (after Kumagai and Oba) uses a static permittivity of 54.", "A carrier that is widely spread in r²SCAN isn't shown to be localised in the hybrid. In so small a cell its exchange with itself and the size correction then make its level too deep, so that isn't settled.", "A charge of −1 isn't counted, since its last carriers may belong to the host, and stay near the defect only in so small a cell. But it may be a real state of the defect.", "As the Fermi level rises through the gap, the defect's charge seems to go from +2 to +1, then 0, then −1. (+2/+1) lies 3.92 eV above the valence-band top and 0.76 eV below the conduction-band bottom. (+1/0) isn't settled, and came out 4.51 eV above the valence-band top and 0.18 eV below the conduction-band bottom. (0/−1) isn't settled, and came out 4.60 eV above the valence-band top and 0.09 eV below the conduction-band bottom.", "Counting from the valence-band top, the study from r²SCAN's energies, in the same gap, has (+2/+1) at 3.63 eV; (+1/−1) unsettled at 4.68 eV. That study's energy at a charge of +1 isn't plain r²SCAN's, whose self-interaction tends to spread a carrier. The trapped electron's energy is taken from its orbital, as calculated in the same structure without that carrier. Not all of that study's levels are settled.", "At a charge of +2, it has 6 O at 2.06 to 2.29 Å, where Ba had 12 O at 2.97 Å, and lies 0.9 Å off the site. At a charge of +1, with one unpaired electron and 90% of the atoms' spin on one Zr, it has 6 O at 2.18 to 2.63 Å, where Ba had 12 O at 2.97 Å, and lies 0.9 Å off the site. At a charge of 0, with two unpaired electrons and 77% of the atoms' spin on one Zr, it has 6 O at 2.25 to 2.61 Å, where Ba had 12 O at 2.97 Å, and lies 1.0 Å off the site. At a charge of −1, with one unpaired electron and 80% of the atoms' spin on one Zr, it has 4 O at 2.26 Å, where Ba had 12 O at 2.97 Å, and lies 1.2 Å off the site.", "With self-interaction taken out, the study in r²SCAN traps an electron 1.05 eV from the conduction-band bottom, at a charge of +1. Methods can differ by half an eV or more on such a carrier, even on one structure.", "HSE06 often makes so wide a gap too narrow, by a few tenths of an eV or, in the widest, by over 2 eV, so levels may lie further from one edge or both than is given, and one just inside the true gap may be missed."]}, "run_times": {"this_property": ["Our DFT code, r²SCAN single point (5 atoms, 128 k-points): 2 s on 4 vCPUs (AMD EPYC).", "Our DFT code, HSE06 single point with band energies (5 atoms, 5×5×5 k-mesh, bands at 1 k-point): 8 s on 16 vCPUs (AMD EPYC).", "Our DFT code, r²SCAN single point with band energies (5 atoms, 256 k-points, bands at 4 k-points): 4 s on 4 vCPUs (AMD EPYC).", "Our DFT code, r²SCAN DFPT Γ-point phonons, permittivity and Born charges with their ground state (5 atoms, 128 k-points, 128-point k-mesh for the density and further k-points of its own for the field's response): 17 s on 4 vCPUs (AMD EPYC).", "pydefect, finite-size charge corrections, 24 runs: 2 to 4 s each on 4 vCPUs (AMD EPYC), summing to 61 s.", "Its runs, timed or not, include those on the perfect crystal, and the semilocal search for the defect's structures."]}}